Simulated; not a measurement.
{"series": "Ir(CH3C(O)CC(CH3)O)(CO)2*, on the clean faces of conductors", "what_changes": "the face", "about": "These values are gathered from the members' own records, and the series may have further members that aren't given here. A pair of members is compared in the methods that have both. The methods disagree on it if two put it in opposite orders, each by more than any stated margin, and it's otherwise too close to tell if one is within that margin. Signs are counted likewise. A percentage is null where the mean size is within the margin. Agreement between methods doesn't show that they're right.", "quantities": [{"quantity": "the energy of Ir(solid) + 7 CH4(g) + 4 H2O(g) → Ir(CH3C(O)CC(CH3)O)(CO)2* + 15 H2(g), in eV", "methods_and_checks": ["Plane-wave PAW DFT. rev-vdW-DF2 made the structures and vibrations, from starts that learned potentials proposed, and r²SCAN+rVV10, optB88-vdW and RPBE are single points on those structures. optB88-vdW is close kin to rev-vdW-DF2, so their agreement shows little, and RPBE has no dispersion, so it binds large fragments too weakly. A star marks what is adsorbed. Each fragment is alone in its cell on a clean face, where a film that grows is crowded and rough. Energies are electronic, with no zero-point energy unless they say so. Against 9 binding energies of H, O and small molecules on Ru, Rh and Ir, derived from measurements, the mean absolute error was 0.33 eV (29% of the mean size) in rev-vdW-DF2, 0.49 (43%) in r²SCAN+rVV10, 0.33 (29%) in optB88-vdW and 0.29 (25%) in RPBE. In rev-vdW-DF2, all of them were too strong. RPBE's error is mostly that of NH₃ and two alkanes, which it binds too weakly or not at all. In rev-vdW-DF2, 7 differences between them of over 0.2 eV (0.61 on average) were 25% off, and 100% had the right sign. So rev-vdW-DF2 missed our pass mark (0.2 eV and 25%, with differences under 50% off and 85% right in sign). Trends between faces are barely tested. No measured case had a halogen, a precursor or a large ligand, or was on Mo or a compound. In all 26 whole reactions that were checked against tabulated enthalpies (of metal halides, carbonyls and RuO₄), all four methods put the way from the gaseous precursor to the film too far uphill, by a mean 1.6 to 1.9 eV a molecule (47% to 57% of the mean size). Their spread doesn't show this error, and how it's shared among the steps is unknown."], "members": [{"member": "Ir(111)", "rev-vdW-DF2": 7.03, "r²SCAN+rVV10": 7.74, "optB88-vdW": 6.76, "RPBE": 10.09}, {"member": "Ir(211)", "note": "In DFT 1 of its 4 starts didn't stay whole, and the lowest of those became Ir(CH3C(O)CC(CH3)O)(CO)* + CO*, so this minimum may be a high and short-lived one, whose energy is no guide to how strongly the face binds it.", "rev-vdW-DF2": 5.69, "r²SCAN+rVV10": 6.34, "optB88-vdW": 5.4, "RPBE": 8.47}], "agreement": {"margin": 0.05, "all methods but RPBE": {"on_each_member's_sign": {"agree": 2, "disagree": 0}, "on_each_pair's_order": {"agree": 1, "disagree": 0}}, "all methods": {"on_each_member's_sign": {"agree": 2, "disagree": 0}, "on_each_pair's_order": {"agree": 1, "disagree": 0}}, "r²SCAN+rVV10 against rev-vdW-DF2": {"on_each_member's_sign": {"agree": 2, "disagree": 0}, "on_each_pair's_order": {"agree": 1, "disagree": 0}, "mean_difference": 0.68, "mean_absolute_difference_as_percent_of_the_mean_size": 10.7, "mean_absolute_difference_in_changes_between_members_as_percent_of_their_mean_size": 4.5}, "optB88-vdW against rev-vdW-DF2": {"on_each_member's_sign": {"agree": 2, "disagree": 0}, "on_each_pair's_order": {"agree": 1, "disagree": 0}, "mean_difference": -0.28, "mean_absolute_difference_as_percent_of_the_mean_size": 4.4, "mean_absolute_difference_in_changes_between_members_as_percent_of_their_mean_size": 1.5}, "RPBE against rev-vdW-DF2": {"on_each_member's_sign": {"agree": 2, "disagree": 0}, "on_each_pair's_order": {"agree": 1, "disagree": 0}, "mean_difference": 2.92, "mean_absolute_difference_as_percent_of_the_mean_size": 45.9, "mean_absolute_difference_in_changes_between_members_as_percent_of_their_mean_size": 20.9}}}]}